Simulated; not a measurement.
{"formula": "Y3Zr2N4", "space_group": "P-3m1", "property": "one free layer's structure and bands, and the energy to peel it off the crystal", "method": {"name": "r²SCAN+rVV10", "program": "dft", "known_error": "Layers with moments or a Hubbard U are all but untested against measurement, and in our tests of r²SCAN+rVV10 on others its exfoliation energies lay within the wide scatter of measurements for three crystals and 35% under the one measurement for a fourth, and of gapless layers only graphene has been compared, whose work function it put 0.3 eV too low."}, "notes": ["The layer's values leave out spin–orbit coupling.", "The free layer keeps the order of spins that it has within the crystal, and no other was tried.", "r²SCAN can give a metal moments that the real one lacks, so the layer's may be false, and so may the bands that it has with them.", "The layer was relaxed with about 14 Å of vacuum between its images, keeping its symmetry, and wasn't tested for distortions or unstable vibrations. Its cell is converged to about 0.3% by its stress, with any steps made between relaxations in fixed cells.", "The space group and the ground state are the bulk crystal's, as are the sizes of the errors in the later notes, though their warnings about the method hold for the layer too."], "caution": "Some of these results are doubtful; see the notes after them.", "structure": {"free_layer": {"layer_group_in_its_standard_setting": "p-3m1", "cell": {"a": 3.34, "b": 3.34, "gamma": 120.0}, "columns": ["element", "x", "y", "height_Å", "moment_within_its_sphere_μB"], "atoms": [["Y", 0.3333, 0.6667, -5.399, -0.17], ["Y", 0.0, 0.0, 0.0, 0.0], ["Y", 0.6667, 0.3333, 5.399, 0.17], ["Zr", 0.6667, 0.3333, -2.755, 0.0], ["Zr", 0.3333, 0.6667, 2.755, 0.0], ["N", 0.0, 0.0, -3.985, -0.01], ["N", 0.3333, 0.6667, -1.44, -0.01], ["N", 0.6667, 0.3333, 1.44, 0.01], ["N", 0.0, 0.0, 3.985, 0.01]], "relaxed_in": "r²SCAN+rVV10"}, "bulk_crystal": {"cell": {"a": 3.352, "c": 13.969}, "sites": [["Y", "1a", 0, 0, 0], ["Y", "2d", "1/3", "2/3", 0.386], ["Zr", "2d", "1/3", "2/3", 0.8037], ["N", "2c", 0, 0, 0.2848], ["N", "2d", "1/3", "2/3", 0.1033]], "relaxed_in": "r²SCAN+rVV10", "starting_structure": "a calculated one from the Alexandria database"}}, "values": {"exfoliation_energy_meV_per_Å2": 166.6, "exfoliation_energy_meV_per_atom": 180, "layer_band_gap_eV": 0.0, "layer_states_at_fermi_level_per_eV_per_atom": 0.42, "layer_work_function_eV": 4.01, "layer_magnetic_order": "antiferromagnetic", "layer_thickness_between_outermost_nuclei_Å": 10.8, "layer_strain_when_freed_percent": -0.3, "layer_spacing_in_the_crystal_Å": 13.97, "shortest_contact_between_layers_Å": 3.73}, "ground_state": {"method": "r²SCAN+rVV10", "program": "dft", "energy_above_hull_meV_per_atom": 44, "magnetic_order": "antiferromagnetic"}, "notes_on_the_results": {"notes": ["The shortest contact between the crystal's layers is Y–Y, which may be partly a chemical bond, unlike those in the van der Waals crystals of our tests.", "The remaining notes are on the crystal's structure and ground state.", "Only some starts reach its moments, and DFT often gives such a metal moments that the real one lacks, so this one's may not be real."]}, "run_times": {"this_property": ["r²SCAN+rVV10 single point, 6 runs (9 atoms, spin-polarised): from 18 s (289 k-points, cell with vacuum) to 1.9 min (1,445 k-points) on 16 vCPUs (AMD EPYC), summing to 4.6 min.", "r²SCAN+rVV10 relaxation in a fixed cell, 3 runs (9 atoms, 289 k-points, spin-polarised, cell with vacuum): from 16 s (3 steps) to 20 s (5 steps) on 16 vCPUs (AMD EPYC), summing to 54 s.", "r²SCAN+rVV10 single point with band energies (9 atoms, 289 k-points, bands at 102 k-points, spin-polarised, cell with vacuum): 31 s on 16 vCPUs (AMD EPYC).", "Together these used 96 vCPU-minutes."]}}